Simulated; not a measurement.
{"material": "amorphous Ge₃₆Sb₃₂Te₃₂", "nominal_atomic_percent": {"Ge": 36.0, "Sb": 32.0, "Te": 32.0}, "how_its_cells_were_made": "A learned potential (a NEP) cooled 6 melts of about 100 atoms (starting temperature 1200 K) at 0.7 K/ps, under 0.3 GPa, and another, PET-MAD, annealed them. VASP, in r²SCAN+rVV10 without spin, then relaxed each glass's atoms and volume at 0 K. The melts were cooled under a load, which was chosen to bring six trial glasses near their measured densities. So fast a quench leaves more disorder than a real glass has, and the composition may really crystallise or unmix.", "cell": "Number 3 of 6. One cell's values scatter about the glass's.", "atoms_in_the_cell": {"Ge": 36, "Sb": 32, "Te": 32}, "structure": {"method": "A learned potential's quench, last relaxed in r²SCAN+rVV10 by our DFT code.", "cubic_cell_side_angstrom": 14.533, "positions_angstrom": {"Ge": [[11.76, 10.39, 11.49], [10.3, 10.74, 4.97], [7.58, 12.49, 2.71], [9.21, 4.88, 7.25], [2.29, 4.9, 3.75], [12.55, 0.14, 9.75], [9.68, 7.24, 13.01], [14.22, 0.69, 1.23], [6.38, 12.3, 13.41], [12.94, 12.67, 8.38], [12.5, 13.75, 6.17], [3.54, 7.23, 12.87], [4.74, 9.86, 7.58], [0.62, 9.2, 13.48], [1.22, 7.11, 4.13], [6.2, 1.3, 0.6], [2.25, 8.5, 2.39], [6.09, 11.54, 11.02], [7.87, 4.55, 1.31], [10.23, 11.35, 13.21], [3.59, 4.62, 1.68], [3.09, 9.98, 5.74], [2.2, 11.98, 0.59], [14.32, 1.85, 9.36], [5.87, 11.25, 1.19], [9.57, 10.94, 2.62], [0.52, 11.36, 8.21], [5.75, 5.77, 1.77], [7.95, 7.77, 4.35], [13.95, 2.3, 4.64], [1.41, 11.84, 5.96], [1.72, 8.06, 6.33], [0.09, 4.09, 3.08], [4.1, 13.24, 8.25], [0.12, 3.12, 0.75], [11.61, 1.36, 5.04]], "Sb": [[14.23, 8.77, 8.05], [5.88, 13.04, 4.78], [3.31, 6.21, 7.52], [6.35, 3.15, 4.95], [10.68, 3.44, 10.92], [8.37, 5.67, 11.12], [3.94, 10.06, 10.15], [3.51, 3.83, 5.89], [9.99, 6.45, 1.13], [8.71, 13.54, 12.83], [8.32, 9.52, 13.26], [5.43, 6.91, 4.26], [1.42, 5.21, 9.62], [8.74, 2.62, 3.02], [0.84, 2.79, 6.9], [8.29, 8.74, 1.87], [11.64, 11.44, 0.97], [7.68, 13.53, 10.05], [6.27, 1.33, 11.02], [2.68, 2.96, 14.29], [13.24, 6.31, 3.69], [7.89, 9.6, 10.46], [8.47, 0.14, 1.43], [4.51, 9.57, 3.45], [10.75, 1.88, 13.3], [5.92, 7.39, 7.66], [10.17, 1.26, 9.1], [6.45, 11.89, 7.4], [6.03, 7.41, 10.65], [13.87, 12.32, 4.28], [2.26, 12.32, 10.0], [12.46, 4.1, 14.13]], "Te": [[1.16, 7.88, 10.43], [2.72, 14.09, 6.18], [7.04, 3.77, 8.06], [3.34, 4.62, 12.08], [9.57, 5.74, 4.77], [9.94, 13.14, 5.87], [8.47, 9.42, 6.31], [2.04, 6.65, 0.51], [3.96, 12.99, 2.13], [0.89, 13.86, 13.91], [6.94, 3.35, 13.7], [14.19, 5.31, 7.18], [6.72, 0.75, 6.37], [4.15, 1.33, 9.03], [10.95, 11.08, 9.06], [11.43, 3.25, 2.2], [3.18, 10.34, 13.37], [13.58, 3.76, 11.02], [0.94, 0.42, 3.52], [12.05, 7.84, 12.04], [14.2, 11.19, 11.85], [11.73, 14.27, 1.55], [11.33, 3.07, 7.22], [0.44, 10.28, 1.64], [1.93, 1.23, 10.82], [5.87, 7.34, 14.24], [12.32, 14.28, 12.31], [12.78, 7.54, 1.22], [4.73, 2.04, 2.72], [9.93, 6.69, 8.96], [4.82, 14.48, 13.15], [12.69, 9.78, 5.29]]}}, "density": {"method": "The volume that VASP's r²SCAN+rVV10 gave after the learned potential's quench.", "known_error": "It was about 4% under the measured density in 32 chalcogenide glasses and films.", "g_per_cm3": 5.73}, "thermal_conductivity": {"method": "Calculated by the harmonic theory of Allen and Feldman, in r²SCAN+rVV10 without spin, by our plane-wave PAW DFT code. That relaxed the cell's atoms again at its volume, to 0.003 eV/Å, and found its force constants by perturbation theory, at 300 eV and Γ. They were interpolated to 4×4×4 wavevectors. The long-ranged forces of the Born charges are left out in this cell, where the filled and empty levels at that k-point, which may be a defect's, lie within 0.5 eV, and the levels there are smeared by 0.05 eV. A mode's diffusivity sums its couplings to the others by the heat flux, and we gave that sum's delta function a Gaussian's standard deviation of 0.34 meV, which is four spacings of the lower half of the modes. The modes have Bose–Einstein statistics, and the structure is frozen at every temperature. Anharmonicity, the long free paths of sound waves, any electrons' heat and a film's interfaces are left out.", "known_error": "It usually reads low, and it failed its check on changes. For about 35 chalcogenide glasses and films at room temperature, it gave a median of about 0.75 of the measured value, and 0.6 to 1.15 for eight in ten. Most bulk selenides read about 0.7, as did Ge₂Sb₂Te₅, the best-measured film, while one laboratory's films and two Te-rich glasses mostly read high. It followed the changes among bulk Ge–Ga–Se glasses, but among like tellurides it did worse than assuming none. Other temperatures are unchecked, and many such glasses soften or crystallise below 600 K.", "at_300_k_w_per_m_k": 0.164, "along_x_y_and_z_at_300_k_w_per_m_k": [0.16, 0.164, 0.167], "by_temperature_w_per_m_k": {"100 K": 0.153, "150 K": 0.159, "200 K": 0.162, "250 K": 0.163, "300 K": 0.164, "400 K": 0.164, "500 K": 0.165, "600 K": 0.165}}, "run_times": ["r²SCAN+rVV10 relaxation, perturbation theory and Allen–Feldman sums in our DFT code (100 atoms): 1,042 s on 16 vCPUs (AMD EPYC)."]}